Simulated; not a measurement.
{"formula": "ScTaRh2", "space_group": "P4/mmm", "property": "Bader charges", "method": {"name": "r²SCAN, with Bader's analysis of the density", "program": "our DFT code", "known_error": "In our tests on over 100 crystals, our DFT code's and VASP's mean charges of an element differed by 0.01 e in the median, and by about 0.3 e at most, in perchlorates, where our DFT code's match a calculation with all the electrons."}, "notes": ["A Bader charge is not an oxidation state: in a salt it's usually smaller, and in an alloy it also counts how the atoms share the space.", "Our own script averages the atoms' charges, and gives any maximum of the density on a bond between two like atoms of a non-metal or metalloid to those atoms.", "Electrons between the atoms, as in an electride, count as an atom's unless the density has a maximum there.", "The values leave out spin–orbit coupling."], "structure": {"cell": {"a": 3.02, "c": 7.064}, "sites": [["Sc", "1a", 0, 0, 0], ["Ta", "1b", 0, 0, 0.5], ["Rh", "2h", 0.5, 0.5, 0.2534]], "relaxed_in": "r²SCAN", "starting_structure": "a calculated one from the Alexandria database"}, "values": {"mean_charges_e": {"Sc": 1.54, "Ta": 1.2, "Rh": -1.37}, "mean_basin_volumes_Å3": {"Sc": 10.1, "Ta": 14.0, "Rh": 20.2}}, "ground_state": {"method": "r²SCAN", "program": "our DFT code", "energy_above_hull_meV_per_atom": 90, "magnetic_order": "none"}, "run_times": {"this_property": ["Our DFT code, r²SCAN single point with Bader charges (4 atoms, 3,240 k-points): 18 s on 4 vCPUs (AMD EPYC)."]}}